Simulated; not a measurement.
{"material": "Fm-3m HfN(100) on P6/mmm NbB₂(10-11)", "family": "joints between two conductors", "design": {"substrate": "NbB2", "film": "HfN", "fit": 1}, "method": "One abrupt interface between two stoichiometric slabs in vacuum, at 0 K, with the film strained to the substrate. Indices are on the axes of each space group's standard setting. Each crystal was relaxed beforehand in r²SCAN+rVV10 in VASP. The learned potential PET-MAD ranked its faces and endings, and with D3 chose the arrangement, and but for magnetic metals and some other magnets set the film's thinning and inner displacements and each slab's far face, which DFT holds as they are. r²SCAN+rVV10 in our DFT code (PAW, 480 eV, dipole correction) relaxed up to 6 Å on each side of the interface, and the same atoms of each slab alone, for up to three pairs of endings. The values are those of the pair with the highest work of separation less the cost of its two cuts, which is the potential's less what the bare slabs gain in DFT.", "check_against_measurements": {"summary": "The works were compared with published values for 30 pairs. The 6 pairs of solid elements, whose values rest on estimated surface energies, were 0.27 J/m² off (root mean square), but the 24 of a metal on a carbide, nitride or boride, mostly measured as liquid drops and then raised by 28% (the median by which the solid metals' calculated surface energies exceed their liquids' measured surface tensions), were 1.3 J/m² too high on average, and their differences hardly beat predicting none (1.15 against 1.26 J/m²). The work functions of 41 faces, nearly all of elements, were 0.31 eV off, and 0.11 eV too low on average. Works between other compounds, and the distance, are unchecked. About a fifth of the library was added after this comparison: most of its magnets, ordered alloys and semimetals, every crystal of over 24 atoms, and those with Pr, Nd or a noble gas.", "properties": {"work of separation": {"bar": "missed, with an error in a change of 1.18 J/m², against a bar of 0.45 and 1.44 for predicting no change", "least_change_taken_as_resolved": "1.45 J/m²"}, "contact potential": {"bar": "missed, with an error in a change of 0.41 eV, against a bar of 0.30 and 0.82 for predicting no change", "least_change_taken_as_resolved": "0.45 eV"}}}, "warnings": ["Nothing tests how far the two crystals would react in time, or whether this interface could be grown. Other faces, endings or oxygen contents can give very different values."], "substrate": {"formula": "NbB2", "space_group": "P6/mmm", "lattice_lengths_A": [3.098, 3.098, 3.32], "face": "(10-11)", "cells_in_the_ending": 1, "outer_planes_before_relaxing": "B, Nb at 0.3 Å, B at 0.7 Å, B at 2.1 Å", "on_the_relaxed_bare_face": "each element's outermost atom lies at a depth of 0.0 Å for B and 0.4 Å for Nb", "bare_work_function_eV": 4.42}, "film": {"formula": "HfN", "space_group": "Fm-3m", "lattice_lengths_A": [4.514, 4.514, 4.514], "face": "(100)", "cells_in_the_ending": 1, "outer_planes_before_relaxing": "HfN, HfN at 2.3 Å", "on_the_relaxed_bare_face": "each element's outermost atom lies at a depth of 0.0 Å for N and 0.2 Å for Hf", "note": "The lattice lengths are the unstrained crystal's, and the bare levels the strained film's.", "bare_work_function_eV": 2.19}, "fit": "9 cells of HfN(100) on 7 of NbB₂(10-11), with [001] along [2-1-1-3], in 92.6 Å² and 234 atoms; the film is strained by +1.9% and −1.0% in the plane and +0.1% along its normal", "values": {"work_of_separation_J_per_m2": 2.3, "shortest_distance_across_A": 2.39, "contact_potential_eV": -2.23}, "standard_errors": {}, "definitions": {"work_of_separation_J_per_m2": "The energy to part the interface into two relaxed slabs, with the film still strained.", "shortest_distance_across_A": "The shortest distance between an atom of the substrate and one of the film.", "contact_potential_eV": "The film's work function less the substrate's, on the bare faces that join."}, "search": ["the learned potential PET-MAD, with D3's dispersion, relaxed 32 placings, and has a work of separation of 2.34 J/m² for this one", "NbB₂ ends, before relaxing and in one cell of its face, in B, Nb at 0.3 Å, B at 0.7 Å, B at 2.1 Å", "HfN ends, before relaxing and in one cell of its face, in HfN, HfN at 2.3 Å"], "other_endings": [], "bonding": "shortest distance across 2.39 Å (Hf–B, the film's atom first); contacts within 1.17 times their covalent radii and 0.7 Å of both atoms' shortest: Hf–B 13.0 per nm² at 2.39–2.97 Å, N–Nb 1.1 per nm² at 2.67 Å, Hf–Nb 8.6 per nm² at 2.97–3.59 Å", "structure": {"cell_A": [[1.549, 4.268, 0.0], [-18.589, 8.537, 0.0], [0.0, 0.0, 38.4]], "symbols": "B Nb B B Nb B B Nb B B Nb B B Nb B B Nb B B Nb B B Nb B B Nb B B Nb B B Nb B B Nb B B Nb B B Nb B B Nb B B Nb B B Nb B B Nb B B Nb B B Nb B B Nb B B Nb B B Nb B B Nb B B Nb B B Nb B B Nb B B Nb B B Nb B B Nb B B Nb B B Nb B B Nb B B Nb B B Nb B B Nb B B Nb B B Nb B B Nb B B Nb B B Nb B B Nb B Hf N Hf N Hf N Hf N Hf N Hf N Hf N Hf N Hf N Hf N Hf N Hf N Hf N Hf N Hf N Hf N Hf N Hf N Hf N Hf N Hf N Hf N Hf N Hf N Hf N Hf N Hf N Hf N Hf N Hf N Hf N Hf N Hf N Hf N Hf N Hf N Hf N Hf N Hf N Hf N Hf N Hf N Hf N Hf N Hf N Hf N Hf N Hf N Hf N Hf N Hf N Hf N Hf N Hf N", "substrate_atoms": 126, "positions_from_the_learned_potential_A": [[-15.49, 10.45, 6.77], [-13.94, 8.66, 7.16], [-13.94, 11.08, 7.18], [-15.49, 7.91, 8.8], [-15.49, 10.34, 9.16], [-17.04, 8.48, 9.49], [-13.94, 9.62, 10.89], [-15.49, 7.76, 11.24], [-15.49, 10.16, 11.59], [-15.49, 11.28, 12.98], [-13.94, 9.42, 13.3], [-15.49, 7.56, 13.65], [-15.5, 8.7, 15.0], [-15.5, 11.11, 15.35], [-13.95, 9.26, 15.69], [-13.97, 10.37, 17.15], [-15.49, 8.57, 17.27], [-15.45, 11.0, 17.71], [-12.39, 10.45, 6.77], [-10.84, 8.66, 7.16], [-12.39, 6.81, 7.18], [-12.39, 7.91, 8.8], [-12.39, 10.34, 9.16], [-13.94, 8.48, 9.49], [-10.84, 9.62, 10.89], [-12.39, 7.76, 11.24], [-12.39, 10.16, 11.59], [-13.94, 7.02, 12.98], [-10.84, 9.41, 13.33], [-12.39, 7.55, 13.67], [-12.4, 8.67, 15.05], [-13.96, 6.8, 15.39], [-10.86, 9.24, 15.8], [-12.47, 6.07, 17.32], [-12.47, 8.49, 17.36], [-14.05, 6.63, 17.86], [-7.74, 6.18, 6.77], [-6.19, 4.39, 7.16], [-6.2, 6.81, 7.18], [-7.74, 3.64, 8.8], [-7.74, 6.07, 9.16], [-7.75, 8.48, 9.49], [-6.2, 5.35, 10.89], [-6.2, 7.76, 11.24], [-7.75, 5.89, 11.59], [-7.75, 7.02, 12.98], [-6.19, 5.15, 13.34], [-6.2, 7.56, 13.69], [-7.75, 4.42, 15.07], [-7.76, 6.81, 15.45], [-6.18, 4.99, 15.81], [-6.2, 6.08, 17.34], [-7.77, 4.25, 17.37], [-7.75, 6.66, 17.9], [-10.84, 6.18, 6.77], [-9.29, 4.39, 7.16], [-9.29, 6.81, 7.18], [-9.29, 7.91, 8.8], [-10.84, 6.07, 9.16], [-10.84, 8.48, 9.49], [-9.29, 5.35, 10.89], [-9.29, 7.76, 11.24], [-10.84, 5.89, 11.59], [-10.84, 7.02, 12.98], [-9.3, 5.15, 13.34], [-9.3, 7.56, 13.7], [-9.31, 8.67, 15.12], [-10.85, 6.81, 15.42], [-9.32, 4.97, 15.8], [-9.31, 6.07, 17.29], [-9.36, 8.51, 17.58], [-10.9, 6.66, 17.73], [-4.65, 6.18, 6.77], [-3.1, 4.39, 7.16], [-4.65, 2.54, 7.18], [-4.65, 3.64, 8.8], [-4.65, 6.07, 9.16], [-6.2, 4.22, 9.49], [-3.1, 5.35, 10.89], [-4.65, 3.49, 11.24], [-4.65, 5.89, 11.59], [-4.65, 7.02, 12.98], [-3.1, 5.16, 13.34], [-4.64, 3.3, 13.71], [-4.64, 4.43, 15.12], [-4.62, 6.85, 15.44], [-3.09, 5.01, 15.8], [-3.07, 6.14, 17.29], [-4.61, 4.3, 17.6], [-4.64, 6.72, 17.77], [0.0, 1.91, 6.77], [-17.04, 8.66, 7.16], [-17.04, 11.08, 7.18], [-17.04, 12.18, 8.8], [0.0, 1.81, 9.16], [0.0, 4.22, 9.49], [-17.04, 9.62, 10.89], [-17.04, 12.03, 11.24], [0.0, 1.62, 11.59], [-0.0, 2.75, 12.98], [-17.05, 9.43, 13.3], [-17.05, 11.83, 13.66], [-0.0, 0.16, 15.03], [0.01, 2.58, 15.39], [-17.05, 9.29, 15.7], [-17.01, 10.42, 17.25], [-18.56, 8.61, 17.37], [0.09, 2.5, 17.86], [-3.1, 1.91, 6.77], [0.0, 4.39, 7.16], [-1.55, 2.54, 7.18], [-1.55, 3.64, 8.8], [-3.1, 1.81, 9.16], [-3.1, 4.22, 9.49], [-1.55, 1.08, 10.89], [-1.55, 3.49, 11.24], [-3.1, 1.62, 11.59], [-3.1, 2.75, 12.98], [-1.55, 0.89, 13.32], [-1.55, 3.3, 13.67], [-1.54, 4.43, 15.07], [-3.09, 2.59, 15.43], [-1.53, 0.72, 15.71], [-1.51, 1.92, 17.85], [-1.47, 4.35, 17.4], [-3.09, 2.51, 17.85], [-12.95, 7.13, 31.43], [-12.17, 9.26, 31.63], [-12.18, 9.26, 29.28], [-12.95, 7.13, 29.3], [-12.95, 7.13, 27.03], [-12.18, 9.26, 27.03], [-12.17, 9.28, 24.78], [-12.94, 7.14, 24.8], [-12.93, 7.17, 22.54], [-12.16, 9.31, 22.46], [-12.14, 9.4, 20.19], [-12.87, 7.19, 20.41], [-14.32, 9.97, 31.43], [-15.1, 7.84, 31.63], [-15.1, 7.84, 29.28], [-14.33, 9.97, 29.3], [-14.33, 9.97, 27.03], [-15.1, 7.84, 27.03], [-15.11, 7.84, 24.8], [-14.33, 9.97, 24.79], [-14.36, 9.98, 22.51], [-15.11, 7.85, 22.46], [-15.08, 7.8, 20.08], [-14.33, 9.98, 20.4], [-0.04, 2.86, 31.43], [-0.81, 0.72, 31.63], [-0.82, 0.72, 29.28], [-0.04, 2.86, 29.3], [-0.04, 2.86, 27.03], [-0.82, 0.72, 27.03], [-0.83, 0.69, 24.8], [-0.05, 2.83, 24.81], [-0.05, 2.79, 22.56], [-0.84, 0.65, 22.47], [-0.91, 0.6, 20.15], [-0.08, 2.75, 20.46], [-17.25, 8.55, 31.43], [-16.48, 10.68, 31.63], [-16.48, 10.68, 29.28], [-17.25, 8.55, 29.3], [-17.26, 8.55, 27.03], [-16.48, 10.68, 27.03], [-16.48, 10.67, 24.81], [-17.26, 8.53, 24.78], [-17.27, 8.51, 22.48], [-16.5, 10.64, 22.5], [-16.54, 10.58, 19.8], [-17.3, 8.49, 20.38], [-4.34, 4.28, 31.43], [-3.57, 6.42, 31.63], [-3.57, 6.41, 29.28], [-4.34, 4.28, 29.3], [-4.35, 4.28, 27.03], [-3.57, 6.41, 27.03], [-3.58, 6.4, 24.78], [-4.35, 4.27, 24.74], [-4.37, 4.26, 22.46], [-3.58, 6.39, 22.41], [-3.5, 6.35, 19.86], [-4.4, 4.27, 20.17], [-2.96, 1.43, 31.43], [-2.19, 3.57, 31.63], [-2.19, 3.57, 29.28], [-2.97, 1.43, 29.3], [-2.97, 1.43, 27.03], [-2.19, 3.57, 27.03], [-2.22, 3.55, 24.78], [-2.98, 1.41, 24.8], [-1.47, 5.64, 22.54], [-2.24, 3.5, 22.45], [-2.24, 3.41, 20.13], [-1.46, 5.57, 20.43], [-8.64, 5.7, 31.43], [-7.87, 7.84, 31.63], [-7.87, 7.84, 29.28], [-8.65, 5.7, 29.3], [-8.65, 5.7, 27.03], [-7.87, 7.84, 27.03], [-7.86, 7.86, 24.79], [-8.64, 5.72, 24.81], [-8.63, 5.74, 22.56], [-7.85, 7.88, 22.47], [-7.8, 7.9, 20.19], [-8.66, 5.78, 20.44], [-5.72, 7.13, 31.43], [-6.49, 4.99, 31.63], [-6.5, 4.99, 29.28], [-5.72, 7.13, 29.3], [-5.72, 7.13, 27.03], [-6.5, 4.99, 27.03], [-6.48, 4.99, 24.78], [-5.72, 7.13, 24.78], [-5.69, 7.14, 22.5], [-6.48, 5.01, 22.41], [-6.53, 5.1, 20.01], [-5.71, 7.15, 20.39], [-10.02, 8.55, 31.43], [-10.8, 6.42, 31.63], [-10.8, 6.41, 29.28], [-10.02, 8.55, 29.3], [-10.03, 8.55, 27.03], [-10.8, 6.41, 27.03], [-10.79, 6.44, 24.79], [-10.01, 8.57, 24.78], [-9.99, 8.61, 22.52], [-10.77, 6.48, 22.45], [-10.75, 6.52, 20.05], [-9.95, 8.65, 20.24]], "relaxed_positions_A": [[-15.49, 10.45, 6.77], [-13.94, 8.66, 7.16], [-13.94, 11.08, 7.18], [-15.49, 7.91, 8.8], [-15.49, 10.34, 9.16], [-17.04, 8.48, 9.49], [-13.94, 9.62, 10.89], [-15.49, 7.76, 11.24], [-15.49, 10.16, 11.59], [-15.49, 11.28, 12.98], [-13.94, 9.44, 13.3], [-15.49, 7.58, 13.66], [-15.5, 8.73, 15.04], [-15.5, 11.15, 15.37], [-13.95, 9.3, 15.71], [-13.96, 10.41, 17.22], [-15.48, 8.6, 17.33], [-15.47, 11.03, 17.74], [-12.39, 10.45, 6.77], [-10.84, 8.66, 7.16], [-12.39, 6.81, 7.18], [-12.39, 7.91, 8.8], [-12.39, 10.34, 9.16], [-13.94, 8.48, 9.49], [-10.84, 9.62, 10.89], [-12.39, 7.76, 11.24], [-12.39, 10.16, 11.59], [-13.94, 7.02, 12.98], [-10.85, 9.43, 13.33], [-12.39, 7.57, 13.68], [-12.4, 8.71, 15.06], [-13.95, 6.85, 15.39], [-10.86, 9.3, 15.78], [-12.45, 6.15, 17.32], [-12.44, 8.57, 17.35], [-14.01, 6.71, 17.87], [-7.74, 6.18, 6.77], [-6.19, 4.39, 7.16], [-6.2, 6.81, 7.18], [-7.74, 3.64, 8.8], [-7.74, 6.07, 9.16], [-7.75, 8.48, 9.49], [-6.2, 5.35, 10.89], [-6.2, 7.76, 11.24], [-7.75, 5.89, 11.59], [-7.75, 7.02, 12.98], [-6.2, 5.17, 13.34], [-6.2, 7.58, 13.7], [-7.75, 4.45, 15.09], [-7.75, 6.86, 15.44], [-6.19, 5.04, 15.81], [-6.2, 6.16, 17.36], [-7.77, 4.33, 17.38], [-7.75, 6.75, 17.88], [-10.84, 6.18, 6.77], [-9.29, 4.39, 7.16], [-9.29, 6.81, 7.18], [-9.29, 7.91, 8.8], [-10.84, 6.07, 9.16], [-10.84, 8.48, 9.49], [-9.29, 5.35, 10.89], [-9.29, 7.76, 11.24], [-10.84, 5.89, 11.59], [-10.84, 7.02, 12.98], [-9.3, 5.17, 13.33], [-9.3, 7.57, 13.69], [-9.3, 8.72, 15.1], [-10.85, 6.85, 15.42], [-9.32, 5.02, 15.79], [-9.31, 6.14, 17.33], [-9.35, 8.58, 17.49], [-10.88, 6.73, 17.77], [-4.65, 6.18, 6.77], [-3.1, 4.39, 7.16], [-4.65, 2.54, 7.18], [-4.65, 3.64, 8.8], [-4.65, 6.07, 9.16], [-6.2, 4.22, 9.49], [-3.1, 5.35, 10.89], [-4.65, 3.49, 11.24], [-4.65, 5.89, 11.59], [-4.65, 7.02, 12.98], [-3.1, 5.17, 13.33], [-4.64, 3.31, 13.7], [-4.64, 4.47, 15.11], [-4.64, 6.89, 15.43], [-3.1, 5.05, 15.8], [-3.07, 6.17, 17.31], [-4.62, 4.34, 17.54], [-4.64, 6.77, 17.79], [0.0, 1.91, 6.77], [-17.04, 8.66, 7.16], [-17.04, 11.08, 7.18], [-17.04, 12.18, 8.8], [0.0, 1.81, 9.16], [0.0, 4.22, 9.49], [-17.04, 9.62, 10.89], [-17.04, 12.03, 11.24], [0.0, 1.62, 11.59], [0.0, 2.75, 12.98], [-17.04, 9.44, 13.3], [-17.05, 11.86, 13.67], [-0.0, 0.2, 15.06], [0.0, 2.6, 15.39], [-17.04, 9.32, 15.71], [-17.02, 10.44, 17.25], [-18.57, 8.6, 17.38], [0.06, 2.49, 17.84], [-3.1, 1.91, 6.77], [0.0, 4.39, 7.16], [-1.55, 2.54, 7.18], [-1.55, 3.64, 8.8], [-3.1, 1.81, 9.16], [-3.1, 4.22, 9.49], [-1.55, 1.08, 10.89], [-1.55, 3.49, 11.24], [-3.1, 1.62, 11.59], [-3.1, 2.75, 12.98], [-1.56, 0.91, 13.32], [-1.55, 3.32, 13.68], [-1.54, 4.46, 15.09], [-3.1, 2.63, 15.44], [-1.54, 0.78, 15.76], [-1.52, 1.9, 17.47], [-1.51, 4.34, 17.39], [-3.08, 2.52, 17.85], [-12.96, 7.14, 31.48], [-12.19, 9.28, 31.68], [-12.19, 9.28, 29.33], [-12.96, 7.14, 29.35], [-12.97, 7.14, 27.08], [-12.19, 9.28, 27.08], [-12.18, 9.28, 24.8], [-12.97, 7.15, 24.86], [-12.95, 7.18, 22.59], [-12.18, 9.3, 22.49], [-12.18, 9.37, 20.25], [-12.92, 7.17, 20.45], [-14.34, 9.99, 31.48], [-15.11, 7.86, 31.68], [-15.12, 7.85, 29.33], [-14.34, 9.99, 29.35], [-14.34, 9.99, 27.08], [-15.12, 7.86, 27.08], [-15.13, 7.86, 24.82], [-14.35, 9.99, 24.86], [-14.38, 10.0, 22.56], [-15.12, 7.87, 22.49], [-15.11, 7.83, 20.17], [-14.35, 10.01, 20.43], [-0.05, 2.88, 31.48], [-0.83, 0.74, 31.68], [-0.83, 0.74, 29.33], [-0.05, 2.88, 29.35], [-0.06, 2.88, 27.08], [-0.83, 0.74, 27.08], [-0.84, 0.73, 24.82], [-0.06, 2.86, 24.87], [-0.07, 2.83, 22.58], [-0.86, 0.69, 22.48], [-0.9, 0.67, 20.19], [-0.1, 2.79, 20.46], [-17.27, 8.57, 31.48], [-16.49, 10.7, 31.68], [-16.49, 10.7, 29.33], [-17.27, 8.57, 29.35], [-17.27, 8.57, 27.08], [-16.49, 10.7, 27.08], [-16.5, 10.69, 24.84], [-17.28, 8.56, 24.85], [-17.29, 8.55, 22.53], [-16.52, 10.68, 22.53], [-16.56, 10.64, 19.84], [-17.29, 8.53, 20.43], [-4.36, 4.3, 31.48], [-3.58, 6.43, 31.68], [-3.58, 6.43, 29.33], [-4.36, 4.3, 29.35], [-4.36, 4.3, 27.08], [-3.59, 6.43, 27.08], [-3.59, 6.43, 24.81], [-4.36, 4.29, 24.83], [-4.38, 4.3, 22.55], [-3.59, 6.42, 22.45], [-3.53, 6.4, 19.9], [-4.4, 4.3, 20.21], [-2.98, 1.45, 31.48], [-2.2, 3.59, 31.68], [-2.21, 3.59, 29.33], [-2.98, 1.45, 29.35], [-2.98, 1.45, 27.08], [-2.21, 3.59, 27.08], [-2.23, 3.58, 24.8], [-2.99, 1.44, 24.86], [-1.47, 5.69, 22.58], [-2.23, 3.56, 22.49], [-2.26, 3.53, 20.21], [-1.46, 5.68, 20.46], [-8.66, 5.72, 31.48], [-7.88, 7.86, 31.68], [-7.89, 7.85, 29.33], [-8.66, 5.72, 29.35], [-8.66, 5.72, 27.08], [-7.89, 7.86, 27.08], [-7.88, 7.87, 24.81], [-8.66, 5.74, 24.86], [-8.63, 5.74, 22.58], [-7.86, 7.89, 22.5], [-7.83, 7.9, 20.21], [-8.68, 5.78, 20.45], [-5.73, 7.14, 31.48], [-6.51, 5.01, 31.68], [-6.51, 5.01, 29.33], [-5.73, 7.14, 29.35], [-5.74, 7.14, 27.08], [-6.51, 5.01, 27.08], [-6.49, 5.01, 24.81], [-5.73, 7.15, 24.85], [-5.71, 7.15, 22.55], [-6.51, 5.01, 22.45], [-6.54, 5.06, 20.1], [-5.72, 7.13, 20.43], [-10.04, 8.57, 31.48], [-10.81, 6.43, 31.68], [-10.81, 6.43, 29.33], [-10.04, 8.57, 29.35], [-10.04, 8.57, 27.08], [-10.81, 6.43, 27.08], [-10.81, 6.45, 24.81], [-10.03, 8.58, 24.86], [-10.0, 8.61, 22.58], [-10.79, 6.48, 22.49], [-10.79, 6.52, 20.15], [-9.97, 8.65, 20.3]], "largest_force_eV_per_A": 0.038}, "run_times": ["structure search with the learned potential PET-MAD and D3 (234 atoms): 266 s on 16 vCPUs (Intel Xeon).", "r²SCAN+rVV10 relaxation of a slab in our DFT code, 3 runs (108 to 234 atoms): 142 to 2,578 s each on 16 vCPUs (AMD EPYC, Intel Xeon).", "r²SCAN+rVV10 single point of a slab in our DFT code (234 atoms): 546 s on 60 vCPUs (Intel Xeon).", "r²SCAN+rVV10 single point of a slab in our DFT code, 2 runs (108 to 126 atoms): 86 to 273 s each on 16 vCPUs (AMD EPYC, Intel Xeon)."]}